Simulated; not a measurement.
{"film": "Ir", "face": "Ir(111)", "precursor": "Ir(MeCp)(cod)", "co_reactants": ["H2O2"], "abbreviations": {"MeCpH": "1-methylcyclopentadiene, C6H8", "MeCp": "methylcyclopentadienyl, C6H7", "cod": "1,5-cyclooctadiene, C8H12"}, "about": "A calculated cycle of thermal atomic layer deposition (ALD), in growth on one face of the film itself, so it says nothing of nucleation on another material. Its values are calculated, and use a measurement only where they say so. The precursor and the process may never have been tried, and volatility wasn't calculated. * marks an adsorbed species, (g) a gas and (s) a solid. Formulas show which atoms are joined, and no multiple bonds.", "caveat": "In rev-vdW-DF2's tests of this slab with Cl, CO and an adatom, a finer k-mesh than the energies' moved an energy of adsorption by up to 0.02 eV (1.0%), a wider cell (where the site was the same) by 0.05 eV (2.3%), and more held layers by 0.06 eV (2.9%), where the percentages are of those energies' mean size.", "series": ["Thermal ALD on Ir(111) with H2O2, in which the metal's precursor changes", "Thermal ALD on Ir(111) from Ir(MeCp)(cod), in which the co-reactant changes", "Thermal ALD from Ir(MeCp)(cod) and H2O2, in which the film or its face changes"], "conditions": "Ir(MeCp)(cod) at 10 Pa for 2 s, then H2O2 at 100 Pa for 10 s, each followed by 5 s in vacuum.", "method": {"slab": "The slab was cut from the crystal at rev-vdW-DF2's lattice (a = 3.859 Å), and is 11.1 Å thick, with its lowest 67% of atoms held.", "dft": "Plane-wave PAW DFT in our DFT code. Each adsorbed fragment and each step was calculated alone on a slab about 11 to 14 Å wide. Learned potentials proposed poses and paths, and rev-vdW-DF2 gave the structures and the adsorbates' harmonic vibrations. r²SCAN+rVV10, optB88-vdW and RPBE are single points on those. optB88-vdW is close kin to rev-vdW-DF2, so their agreement shows little. RPBE has no dispersion, and can leave a molecule unbound on those structures, which acts as a false barrier to its landing, so its kinetics means little for bulky precursors.", "network": "The steps were listed by rule: the loss of each ligand, the scissions of small fragments, chosen transfers of H and of ligands, and the ways to volatile products. A step outside that list may be faster. A metal complex or silane that any of our cycles doses is taken only in the pose in which it lands, even where a step makes it on the face. Some have a form that is lower by 0.2 to about 2 eV, so such a step can be far too slow. A larger ligand breaks down only by the one or two routes that a rough search with the learned potential PET-MAD found easiest, and takes H in one order. That choice matters: for one Ru precursor, adding other cycles' carbon fragments cut the growth 7 to 600 times, and the precursor's own deposition thousands of times.", "rates": "Harmonic transition-state theory, on the adsorbates' own modes less a saddle's lowest, with those under 50 cm⁻¹ raised to that, and ideal gases with their full entropy. There's no tunnelling, and equivalent paths count once. Diffusion and a molecule's landing in its adsorbed state are assumed to have no barrier. An atom joins or leaves a solid, with no barrier, as a bare adatom. On a flat face a lone one usually lies well above the solid, so the last ligand may leave more easily at a real step or island. A metal atom can also do so with one of the face's O, as at a kink, and in a further run with one halogen. Either can give etching, which may or may not be real. Where DFT's layers of a compound film's own elements, or of Al or Zn, gather into islands, atoms also pass straight between those and the solids, which can speed etching as well as growth, though a step's values are a lone adatom's. Other atoms first have to leave theirs.", "simulation": "Our own mean-field rate equations, with 15 sites a nm² and nothing fitted to measurements, ran from the clean face for up to 100 cycles. Residues can go on building up for thousands, so even a growth that isn't marked as still changing may later fall, or stop. By-products never return, one with a metal, Si or B but no C or H leaves no faster than its vapour pressure in that functional allows (where it isn't also a reactant, and the calculated solids and 100 Pa of O2 can make it up; RPBE's is often many powers of ten above the others', and can give false etching), and the face keeps its structure. In a cycle, residues stay on top and block the face, and a solid that their chemical potentials favour is only noted. The precursor was also run by itself, on the steps that all its cycles on this face share, and once more with its metal's carbides, nitrides, oxides and phosphides free to grow and one atomic layer of the film within reach. Any carbon of its own can also become graphite, with no barrier, in a third such run, and in no other. In those three its own O, and its N except on a nitride, are crowded as its other fragments are. No other solid has a surface of its own, so the model can miss the growth of an oxide that ends a real window. The cycles ended sooner only where they repeated exactly, or were very slow to integrate. Any others are marked as still changing if their deposit varied by over 5% plus 0.005 atoms a nm² in the last 30, unless they swing. A swing's mean can depend on the time steps. Bare foreign adatoms that are under 1e-20 a site name no solid, unless the face also holds islands of them, or bare carbon chains.", "crowding": "A fragment's binding weakens as in DFT's layers of it, or of one with the same two or more atoms other than H, and steeply beyond the densest, which a small cell can make too sharp for a large ligand. Any other, and NH3, is raised by the layer's spreading pressure times its van der Waals footprint, and if it's volatile by at most its binding. Any attraction in DFT's layers is left out, unless single atoms gather into islands. A gas with a calculated vapour pressure counts as volatile above 1e-4 Pa, a sharp switch that can itself start or stop the growth. Only this cycle's own layers lend their curves, so another cycle on this face may crowd the same fragment differently. A molecule that may lie on top of the layer takes almost no room, so one that evaporates slowly can pile up past a layer. A metal complex's saddle is raised as its reactants are, and any other by the mean of its two sides. There are no hydrogen bonds between unlike species, so NH3 and H2O are hindered too much. In 5678 of our rev-vdW-DF2 calculations of a fragment or a saddle in a layer of another, made after this rule was chosen, the mean rise was 0.52 eV, and 0.80 eV by this rule, whose mean error was 0.50 eV (77% of the rises' mean size). 40% of those layers were of O, CO, Cl or F, and 75% on pure metals. A full layer can jam, since a step's products need their whole size in it, which can give a false lack of growth. Growth can be very sensitive to those sizes: making one residue 7% smaller cut one cycle's a hundredfold, and giving fragments that differ only in H their own sizes, in place of one, moved some onsets by over 200 K, in several functionals alike. The model also assumes that H crowds only H, that bare metal atoms crowd only each other, that a co-reactant's own O, N, halogen, Si, B, Al or Zn species crowd only each other (but for O beside a halide or oxide precursor), and that all the rest crowd each other. In DFT's layers those groups do crowd each other. The assumption stands in for a real layer's defects and for reactions on top of it, so the groups' amounts can add up to more than a real face holds. One further run has a single group. Where a layer was calculated in two cells, and its lone fragment binds more strongly in the wider one than in the narrower, that gain counts as part of the crowding here, also for the fragments that take its curve, and so isn't in the printed steps."}, "checks_against_measurements": ["This model missed our pass mark against published processes (70% of each outcome right, and temperatures within 50 K, better than guessing their median and 75% in order). So did an earlier version, whose cases guided its changes. It ran at its own doses, on flat faces, and is fitted to no case, but wasn't built blind to any. Growth counted, self-limited or not, at any temperature that the paper tried, unless one foreign solid stayed favoured. The figures are rev-vdW-DF2's. Its new cases are too few for a pass. Of 6 processes that grew the metal, it grew it in 3, but all of those are just old cases with one more dose. In 6 that grew an oxide or a nitride, it grew no metal, but nothing else either. For 7 precursors, its temperatures of decomposition were a mean 219 K from the published ones (42% of the absolute temperature; +162 K with its sign), or 120 K (23%; +40 K) if their carbon can become graphite, against 85 K for guessing their median. Many of the published ones are only upper bounds, and one is disputed. On the old cases, which are no test of the changes, it grew the metal in 19 of the 24 that did (RPBE in 4, and rev-vdW-DF2 in 2 if every adsorbate crowds every other), and wrongly in 3 of the 11 that didn't. It was off by 78 K (16%; +58 K) in 18 lowest reported temperatures of growth, against 47 K for guessing, and by 267 K (50%; +255 K) in 8 of decomposition, or 126 K (24%; +37 K) with graphite, against 86 K. Temperatures outside 50 to 650 °C count as those ends, and without graphite 9 of the 15 precursors didn't decompose below 650 °C. Most of the processes that grew the metal burn the ligands of Ru, Rh or Ir, and none confirms the model's growth from a chloride, or of a silicide or an aluminide.", "Against the tabulated enthalpies of 26 whole reactions of 12 precursors (halides, carbonyls and RuO₄), for each molecule of precursor, the mean absolute error was 1.57 eV (47% of the mean size) in rev-vdW-DF2, 1.59 (47%) in r²SCAN+rVV10, 1.94 (57%) in optB88-vdW and 1.76 (52%) in RPBE. Every one was too far uphill in every method, so the methods' spread doesn't show this error. VASP repeated three of them in all but RPBE, and was a further 0.05 to 0.36 eV uphill (2% to 13% of the error). In rev-vdW-DF2, 93 differences between them of over 0.3 eV (5.1 on average) were 15% off, and 95% had the right sign. So rev-vdW-DF2 missed our pass mark (0.5 eV and 15%). For 3 that burn two precursors' ligands, the mean absolute error was 5.53 eV (8.9% of the mean size) in rev-vdW-DF2, 4.46 (7.1%) in r²SCAN+rVV10, 5.67 (9.1%) in optB88-vdW and 4.88 (7.8%) in RPBE. So rev-vdW-DF2 missed our pass mark (the same).", "Against 15 barriers of small molecules on Ru, Rh, Ir and NiAl, derived from measurements (three are those of functionals that match molecular beams, one of them RPBE), the mean absolute error was 0.41 eV (46% of the mean size) in rev-vdW-DF2, 0.50 (55%) in r²SCAN+rVV10, 0.35 (39%) in optB88-vdW and 0.16 (18%) in RPBE. On average rev-vdW-DF2 put the 7 from the gas 0.56 eV (77%) too low, the 5 splittings on the surface 0.29 eV (31%) too low and the 3 recombinations 0.28 eV (22%) too high. In rev-vdW-DF2, 29 differences between them of over 0.2 eV (0.87 on average) were 58% off, and 86% had the right sign. So rev-vdW-DF2 missed our pass mark (0.2 eV and 25%, with differences under 50% off and 85% right in sign). RPBE met it. Trends between faces are barely tested. No measured case had a halogen, a precursor or a large ligand, or was on Mo or a silicide.", "Against 9 binding energies of H, O and small molecules on Ru, Rh and Ir, derived from measurements, the mean absolute error was 0.33 eV (29% of the mean size) in rev-vdW-DF2, 0.49 (43%) in r²SCAN+rVV10, 0.33 (29%) in optB88-vdW and 0.29 (25%) in RPBE. In rev-vdW-DF2, all of them were too strong. RPBE's error is mostly that of NH₃ and two alkanes, which it binds too weakly or not at all. In rev-vdW-DF2, 7 differences between them of over 0.2 eV (0.61 on average) were 25% off, and 100% had the right sign. So rev-vdW-DF2 missed our pass mark (0.2 eV and 25%, with differences under 50% off and 85% right in sign). Trends between faces are barely tested. No measured case had a halogen, a precursor or a large ligand, or was on Mo or a compound."], "this_network": {"fragments": 124, "steps": {"with a saddle": 208, "with no saddle on their lowest proposed path": 2, "with an estimated top": 7, "left out for want of a value": 2}, "layers": 12, "left_out": ["CH3CH* + O* → CH3C* + OH*", "OOH* → O2* + H*"]}, "how_steps_are_given": "Each functional's list is the reaction energy and the barrier (electronic, in eV), and log10 of the rate constant per second at 200, 300 and 400 °C. All are for the bare face, and count from reactants that lie apart, so crowding changes them. A rate is the constant times each reactant's coverage, and a landing's is for one site at its dose's pressure. The bonds and the prefactor are rev-vdW-DF2's, and the prefactor goes with the electronic barrier at 300 °C. The lists of fastest steps rank only scissions, chosen transfers and desorption, and not additions or most other reverse steps, which may be faster.", "cycle": {"simulation": "rev-vdW-DF2's at 325 °C", "outcome": "self-limited growth", "its last cycle's balance for each Ir atom, to two figures, without traces but with side reactions, which an endless supply of gas can make huge": "1.1 Ir(MeCp)(cod)(g) + 56 H2O2(g) → Ir(s) + 0.095 IrO3(g) + 15 CO2(g) + 0.92 H2(g) + 7.9 O2(g) + 66 H2O(g)", "route": "One closed route along that cycle's net flows, for one unit of Ir. Others run beside it, so its net reaction needn't be the balance.", "net": {"reaction": "Ir(MeCp)(cod)(g) + 75/2 H2O2(g) → Ir(s) + 14 CO2(g) + 47 H2O(g)", "electronic energy, and free energy at 200, 300 and 400 °C with each gas at 1 bar, in eV": {"rev-vdW-DF2": [-116.04, -131.61, -134.69, -137.68], "r²SCAN+rVV10": [-120.18, -135.75, -138.83, -141.82], "optB88-vdW": [-115.9, -131.47, -134.55, -137.54], "RPBE": [-119.53, -135.1, -138.18, -141.17]}, "agreement": "The functionals agree on the sign at 300 °C, where they differ by up to 4.28 eV, or 3% of its mean size.", "by_other_methods": {"about": "Enthalpy at 298 K, partly from measurement. The gases and the solid's free atoms are in each method, in Gaussians, with rev-vdW-DF2's vibrations. The atoms condense by their elements' measured enthalpies of sublimation (CRC Handbook, 2000), and a compound forms from its elements in rev-vdW-DF2. It has no spin–orbit coupling, whose lowering of a heavy atom would put deposition further downhill. No rate or simulation uses it. Against the tabulated enthalpies of 12 reductions of gaseous halides and oxides by H₂, the mean absolute error was 0.46 eV (20% of the mean size) in ωB97M-V, 0.55 (23%) in ωB97M(2) and 0.35 (15%) in CCSD(T). So ωB97M-V missed our pass mark (0.5 eV and 15%). On the 26 reactions by which the slabs' methods were checked, the mean absolute error was 0.72 eV (21% of the mean size) in ωB97M-V, 0.85 (25%) in ωB97M(2) and 0.32 (9.4%) in CCSD(T). On the 3 that burn ligands, the mean absolute error was 1.68 eV (2.7% of the mean size) in ωB97M-V, 1.68 (2.7%) in ωB97M(2) and 0.32 (2.1%) in CCSD(T) (on the 1 that gave a value). No scored case had Rh or Ir.", "enthalpy_at_25_°C_eV": {"CCSD(T)": -124.17, "ωB97M-V": -122.2, "ωB97M(2)": -123.4}}}, "doses": [{"dose": "Ir(MeCp)(cod)", "sum": "Ir(MeCp)(cod)(g) + 23/4 O* → Ir(s) + CCHCHCHC* + 2 CCHCHC* + 1/4 CHCCHC* + 23/4 H2O(g)", "steps": [{"step": "Ir(MeCp)(cod)(g) → Ir(MeCp)(cod)*", "rev-vdW-DF2": [-1.29, 0.0, 3.6, 3.6, 3.5], "r²SCAN+rVV10": [-1.65, 0.0, 3.6, 3.6, 3.5], "optB88-vdW": [-1.37, 0.0, 3.6, 3.6, 3.5], "RPBE": [0.44, 0.44, -6.0, -5.1, -4.5]}, {"step": "Ir(MeCp)(cod)* → Ir(cyclo[CCH2CH2CHCHCH2CH2CH])(MeCp)* + H*", "note": "Its lowest proposed path had no saddle. Any further barrier is the height of a pose on that path over the lowest one.", "rev-vdW-DF2": [-2.64, 10.0, 10.4, 10.7], "r²SCAN+rVV10": [-3.0, 0.13, 12.0, 12.0, 12.1], "optB88-vdW": [-2.48, 0.55, 7.5, 8.3, 8.9], "RPBE": [-1.18, 1.57, -3.4, -0.6, 1.3], "log10_prefactor": 13.1}, {"step": "Ir(cyclo[CCH2CH2CHCHCH2CH2CH])(MeCp)* → Ir(MeCp)* + cyclo[CCH2CH2CHCHCH2CH2CH]*", "note": "Its top isn't a converged saddle, but is held where a learned potential's was.", "rev-vdW-DF2": [0.08, 1.78, -4.5, -1.2, 1.1], "r²SCAN+rVV10": [0.06, 1.84, -5.1, -1.7, 0.7], "optB88-vdW": [0.09, 1.72, -3.8, -0.7, 1.6], "RPBE": [-0.41, 1.53, -1.9, 0.9, 2.9], "log10_prefactor": 14.4}, {"step": "cyclo[CCH2CH2CHCHCH2CH2CH]* → cyclo[CCH2CH2CHCCH2CH2CH]* + H*", "rev-vdW-DF2": [-0.47, 0.14, 12.6, 12.7, 12.7], "r²SCAN+rVV10": [-0.57, 0.07, 13.0, 13.1, 13.1], "optB88-vdW": [-0.37, 0.25, 11.4, 11.7, 11.8], "RPBE": [-0.28, 0.3, 10.9, 11.2, 11.5], "bonds_at_the_saddle": "C–H 1.40 Å", "log10_prefactor": 13.9}, {"step": "cyclo[CCH2CH2CHCCH2CH2CH]* → cyclo[CCH2CH2CHCCHCH2CH]* + H*", "rev-vdW-DF2": [-0.38, 0.32, 10.5, 11.0, 11.3], "r²SCAN+rVV10": [-0.43, 0.3, 10.7, 11.1, 11.4], "optB88-vdW": [-0.33, 0.41, 9.6, 10.2, 10.7], "RPBE": [-0.3, 0.4, 9.7, 10.3, 10.7], "bonds_at_the_saddle": "C–H 1.51 Å", "log10_prefactor": 13.8}, {"step": "cyclo[CCH2CH2CHCCHCH2CH]* → cyclo[CCCH2CH2CCHCH2CH]* + H*", "rev-vdW-DF2": [-0.29, 0.32, 10.6, 11.1, 11.4], "r²SCAN+rVV10": [-0.42, 0.21, 11.7, 12.0, 12.2], "optB88-vdW": [-0.24, 0.41, 9.7, 10.3, 10.8], "RPBE": [-0.27, 0.36, 10.2, 10.8, 11.2], "bonds_at_the_saddle": "C–H 1.46 Å", "log10_prefactor": 13.9}, {"step": "cyclo[CCCH2CH2CCHCH2CH]* → cyclo[CCCH2CH2CCCH2CH]* + H*", "rev-vdW-DF2": [-0.07, 0.69, 6.9, 8.0, 8.8], "r²SCAN+rVV10": [-0.18, 0.62, 7.6, 8.6, 9.3], "optB88-vdW": [-0.02, 0.77, 6.0, 7.3, 8.2], "RPBE": [-0.04, 0.74, 6.3, 7.5, 8.4], "bonds_at_the_saddle": "C–H 1.39 Å", "log10_prefactor": 14.0}, {"step": "cyclo[CCCH2CH2CCCH2CH]* → CCH2CH2CCCH2CHC*", "rev-vdW-DF2": [-0.8, 1.03, 2.8, 4.6, 5.9], "r²SCAN+rVV10": [-0.93, 1.01, 2.9, 4.7, 6.0], "optB88-vdW": [-0.78, 1.07, 2.3, 4.3, 5.6], "RPBE": [-0.93, 1.03, 2.8, 4.6, 5.9], "bonds_at_the_saddle": "C–C 1.93 Å", "log10_prefactor": 13.6}, {"step": "CCH2CH2CCCH2CHC* → CCH2CH2CCCHCHC* + H*", "rev-vdW-DF2": [0.07, 1.09, 3.6, 5.4, 6.6], "r²SCAN+rVV10": [0.11, 1.2, 2.4, 4.3, 5.7], "optB88-vdW": [0.02, 1.11, 3.4, 5.1, 6.4], "RPBE": [0.02, 1.12, 3.2, 5.0, 6.3], "bonds_at_the_saddle": "C–H 1.46 Å", "log10_prefactor": 14.9}, {"step": "CCH2CH2CCCHCHC* → CCH2CH2C* + CCHCHC*", "rev-vdW-DF2": [-0.35, 1.54, -2.4, 0.3, 2.3], "r²SCAN+rVV10": [-0.51, 1.61, -3.2, -0.3, 1.7], "optB88-vdW": [-0.17, 1.6, -3.1, -0.3, 1.8], "RPBE": [-0.23, 1.59, -3.0, -0.1, 1.9], "bonds_at_the_saddle": "C–C 1.94 Å", "log10_prefactor": 13.9}, {"step": "Ir(MeCp)* → Ir(cyclo[C(CH2)CHCHCHCH])* + H*", "rev-vdW-DF2": [0.12, 0.96, 3.4, 4.9, 6.0], "r²SCAN+rVV10": [0.01, 1.03, 2.7, 4.4, 5.5], "optB88-vdW": [0.18, 0.98, 3.2, 4.8, 5.9], "RPBE": [0.49, 1.1, 1.9, 3.7, 5.0], "bonds_at_the_saddle": "C–H 1.94 Å", "log10_prefactor": 13.4}, {"step": "Ir(cyclo[C(CH2)CHCHCHCH])* → Ir* + cyclo[C(CH2)CHCHCHCH]*", "rev-vdW-DF2": [0.07, 1.01, 1.9, 3.5, 4.7], "r²SCAN+rVV10": [0.05, 1.06, 1.4, 3.1, 4.4], "optB88-vdW": [0.14, 1.14, 0.5, 2.4, 3.8], "RPBE": [0.63, 1.66, -5.0, -2.1, -0.1], "bonds_at_the_saddle": "Ir–C 2.20 Å", "log10_prefactor": 12.5}, {"step": "cyclo[C(CH2)CHCHCHCH]* → cyclo[C(CH)CHCHCHCH]* + H*", "rev-vdW-DF2": [0.59, 1.1, 2.6, 4.4, 5.7], "r²SCAN+rVV10": [0.54, 1.11, 2.6, 4.4, 5.7], "optB88-vdW": [0.68, 1.21, 1.4, 3.4, 4.9], "RPBE": [0.67, 1.19, 1.7, 3.7, 5.1], "bonds_at_the_saddle": "C–H 1.51 Å", "log10_prefactor": 14.1}, {"step": "cyclo[C(CH)CHCHCHCH]* → cyclo[C(C)CHCHCHCH]* + H*", "rev-vdW-DF2": [0.02, 0.63, 7.7, 8.7, 9.4], "r²SCAN+rVV10": [-0.04, 0.61, 8.0, 8.9, 9.6], "optB88-vdW": [0.08, 0.71, 6.9, 8.0, 8.8], "RPBE": [0.07, 0.69, 7.1, 8.2, 9.0], "bonds_at_the_saddle": "C–H 1.49 Å", "log10_prefactor": 14.3}, {"step": "cyclo[C(C)CHCHCHCH]* → cyclo[C(C)CCHCHCH]* + H*", "rev-vdW-DF2": [0.34, 0.98, 4.6, 6.3, 7.4], "r²SCAN+rVV10": [0.34, 1.02, 4.2, 5.9, 7.1], "optB88-vdW": [0.28, 0.96, 4.9, 6.5, 7.6], "RPBE": [0.17, 0.84, 6.1, 7.5, 8.5], "bonds_at_the_saddle": "C–H 1.47 Å", "log10_prefactor": 14.9}, {"step": "cyclo[C(C)CCHCHCH]* → CCHCHCHCC*", "rev-vdW-DF2": [-0.29, 0.95, 4.1, 5.8, 7.0], "r²SCAN+rVV10": [-0.3, 1.03, 3.2, 5.1, 6.4], "optB88-vdW": [-0.37, 0.93, 4.3, 6.0, 7.2], "RPBE": [-0.51, 0.8, 5.7, 7.1, 8.2], "bonds_at_the_saddle": "C–C 1.96 Å", "log10_prefactor": 14.2}, {"step": "CCHCHCHCC* → CCHCHCHC* + C*", "rev-vdW-DF2": [-0.56, 0.9, 4.0, 5.6, 6.7], "r²SCAN+rVV10": [-0.75, 0.92, 3.8, 5.4, 6.6], "optB88-vdW": [-0.4, 1.0, 3.0, 4.8, 6.0], "RPBE": [-0.23, 1.04, 2.5, 4.4, 5.7], "bonds_at_the_saddle": "C–C 1.92 Å", "log10_prefactor": 13.5}, {"step": "CCH2CH2C* → CCH2CHC* + H*", "rev-vdW-DF2": [0.28, 0.99, 3.7, 5.4, 6.5], "r²SCAN+rVV10": [0.16, 0.93, 4.4, 5.9, 6.9], "optB88-vdW": [0.35, 1.08, 2.8, 4.6, 5.9], "RPBE": [0.43, 1.15, 2.1, 4.0, 5.3], "bonds_at_the_saddle": "C–H 1.63 Å", "log10_prefactor": 14.1}, {"step": "CCH2CHC* → CCHCHC* + H*", "rev-vdW-DF2": [-0.14, 0.8, 5.8, 7.1, 8.0], "r²SCAN+rVV10": [-0.23, 0.75, 6.4, 7.6, 8.4], "optB88-vdW": [-0.08, 0.9, 4.8, 6.2, 7.3], "RPBE": [-0.02, 0.93, 4.5, 6.0, 7.0], "bonds_at_the_saddle": "C–H 1.47 Å", "log10_prefactor": 14.1}, {"step": "C* + H* → CH*", "times": "1/2", "rev-vdW-DF2": [-0.47, 0.63, 6.5, 7.6, 8.4], "r²SCAN+rVV10": [-0.37, 0.68, 6.0, 7.2, 8.1], "optB88-vdW": [-0.5, 0.66, 6.2, 7.3, 8.2], "RPBE": [-0.54, 0.62, 6.6, 7.7, 8.5], "bonds_at_the_saddle": "C–H 1.53 Å", "log10_prefactor": 13.2}, {"step": "CH* + C* → CHC*", "times": "1/4", "rev-vdW-DF2": [0.72, 1.44, -2.3, 0.4, 2.3], "r²SCAN+rVV10": [0.79, 1.53, -3.2, -0.4, 1.6], "optB88-vdW": [0.68, 1.41, -2.0, 0.6, 2.5], "RPBE": [0.65, 1.41, -2.0, 0.7, 2.5], "bonds_at_the_saddle": "C–C 2.29 Å", "log10_prefactor": 13.0}, {"step": "CHC* + C* → CCHC*", "times": "1/4", "rev-vdW-DF2": [-0.1, 1.11, 1.5, 3.5, 5.0], "r²SCAN+rVV10": [0.05, 1.27, -0.2, 2.1, 3.7], "optB88-vdW": [-0.11, 1.09, 1.7, 3.7, 5.1], "RPBE": [-0.14, 1.11, 1.4, 3.4, 4.9], "bonds_at_the_saddle": "C–C 2.21 Å", "log10_prefactor": 13.2}, {"step": "CCHC* + CH* → CHCCHC*", "times": "1/4", "rev-vdW-DF2": [0.05, 1.35, -1.6, 1.0, 2.7], "r²SCAN+rVV10": [0.08, 1.42, -2.3, 0.4, 2.2], "optB88-vdW": [0.01, 1.31, -1.1, 1.4, 3.1], "RPBE": [0.05, 1.32, -1.2, 1.3, 3.0], "bonds_at_the_saddle": "C–C 2.36 Å", "log10_prefactor": 12.9}, {"step": "Ir* → Ir(s)", "reaction_energy_eV": {"rev-vdW-DF2": -1.83, "r²SCAN+rVV10": -1.93, "optB88-vdW": -1.73, "RPBE": -1.72}}, {"step": "H* + O* → OH*", "times": "23/2", "rev-vdW-DF2": [0.26, 1.18, 1.0, 3.1, 4.6], "r²SCAN+rVV10": [0.29, 1.33, -0.6, 1.8, 3.5], "optB88-vdW": [0.25, 1.21, 0.7, 2.9, 4.4], "RPBE": [0.2, 1.17, 1.1, 3.2, 4.7], "bonds_at_the_saddle": "O–H 1.43 Å", "log10_prefactor": 13.5}, {"step": "2 OH* → H2O* + O*", "times": "23/4", "rev-vdW-DF2": [-0.49, 0.0, 13.0, 13.1, 13.1], "r²SCAN+rVV10": [-0.47, 0.0, 13.0, 13.1, 13.1], "optB88-vdW": [-0.48, 0.0, 13.0, 13.1, 13.1], "RPBE": [-0.58, 0.0, 13.0, 13.1, 13.1], "bonds_at_the_saddle": "O–H 1.23 Å, H–O 1.20 Å", "log10_prefactor": 13.1}, {"step": "H2O* → H2O(g)", "times": "23/4", "rev-vdW-DF2": [0.53, 0.53, 10.0, 10.8, 11.3], "r²SCAN+rVV10": [0.7, 0.7, 8.2, 9.3, 10.1], "optB88-vdW": [0.52, 0.52, 10.1, 10.9, 11.4], "RPBE": [0.08, 0.08, 13.0, 13.1, 13.1], "log10_prefactor": 15.5}]}, {"dose": "H2O2", "sum": "CCHCHCHC* + 2 CCHCHC* + 1/4 CHCCHC* + 75/2 H2O2(g) → 14 CO2(g) + 165/4 H2O(g) + 23/4 O*", "steps": [{"step": "CCHCHC* → CHCHC* + C*", "times": "2", "rev-vdW-DF2": [0.53, 1.65, -3.9, -0.9, 1.2], "r²SCAN+rVV10": [0.42, 1.69, -4.3, -1.3, 0.9], "optB88-vdW": [0.54, 1.65, -4.0, -0.9, 1.2], "RPBE": [0.57, 1.69, -4.3, -1.2, 0.9], "bonds_at_the_saddle": "C–C 2.13 Å", "log10_prefactor": 13.6}, {"step": "CHCCHC* → CCHC* + CH*", "times": "1/4", "rev-vdW-DF2": [-0.05, 1.3, -0.5, 1.8, 3.4], "r²SCAN+rVV10": [-0.08, 1.34, -0.9, 1.5, 3.2], "optB88-vdW": [-0.01, 1.29, -0.5, 1.9, 3.5], "RPBE": [-0.05, 1.27, -0.2, 2.1, 3.7], "bonds_at_the_saddle": "C–C 2.36 Å", "log10_prefactor": 13.2}, {"step": "H2O2(g) → H2O2*", "times": "75/2", "rev-vdW-DF2": [-0.66, 0.0, 5.1, 5.1, 5.1], "r²SCAN+rVV10": [-0.84, 0.0, 5.1, 5.1, 5.1], "optB88-vdW": [-0.66, 0.0, 5.1, 5.1, 5.1], "RPBE": [-0.08, 0.0, 2.8, 2.9, 2.9]}, {"step": "CCHC* → CHC* + C*", "times": "1/4", "rev-vdW-DF2": [0.1, 1.2, 1.4, 3.6, 5.1], "r²SCAN+rVV10": [-0.05, 1.22, 1.3, 3.5, 5.0], "optB88-vdW": [0.11, 1.19, 1.5, 3.7, 5.2], "RPBE": [0.14, 1.25, 0.9, 3.2, 4.8], "bonds_at_the_saddle": "C–C 2.21 Å", "log10_prefactor": 14.2}, {"step": "H2O2* → 2 OH*", "times": "75/2", "rev-vdW-DF2": [-2.38, 0.07, 12.1, 12.3, 12.4], "r²SCAN+rVV10": [-2.59, 0.11, 11.8, 12.0, 12.1], "optB88-vdW": [-2.38, 0.07, 12.2, 12.3, 12.4], "RPBE": [-2.07, 0.14, 11.4, 11.7, 11.8], "bonds_at_the_saddle": "O–O 1.58 Å", "log10_prefactor": 12.9}, {"step": "CH* → C* + H*", "times": "9/2", "rev-vdW-DF2": [0.47, 1.1, 2.6, 4.5, 5.8], "r²SCAN+rVV10": [0.37, 1.05, 3.2, 4.9, 6.2], "optB88-vdW": [0.5, 1.17, 1.9, 3.9, 5.3], "RPBE": [0.54, 1.17, 1.9, 3.9, 5.3], "bonds_at_the_saddle": "C–H 1.53 Å", "log10_prefactor": 14.2}, {"step": "2 OH* → H2O* + O*", "times": "165/4", "values": "as above"}, {"step": "CCHCHCHC* + O* → CCHCH(O)CHC*", "rev-vdW-DF2": [0.71, 1.25, -1.2, 1.1, 2.8], "r²SCAN+rVV10": [0.72, 1.4, -2.8, -0.2, 1.6], "optB88-vdW": [0.77, 1.26, -1.2, 1.1, 2.7], "RPBE": [0.76, 1.26, -1.3, 1.0, 2.7], "bonds_at_the_saddle": "C–O 2.01 Å", "log10_prefactor": 12.1}, {"step": "CCHCH(O)CHC* → CCHCHO* + CHC*", "rev-vdW-DF2": [0.11, 0.87, 5.2, 6.7, 7.8], "r²SCAN+rVV10": [0.01, 0.9, 4.9, 6.5, 7.6], "optB88-vdW": [0.09, 0.84, 5.5, 7.0, 8.0], "RPBE": [-0.01, 0.87, 5.2, 6.8, 7.9], "bonds_at_the_saddle": "C–C 2.26 Å", "log10_prefactor": 14.4}, {"step": "CHCHC* + O* → CCHCHO*", "times": "2", "rev-vdW-DF2": [-0.27, 1.24, 0.0, 2.3, 3.9], "r²SCAN+rVV10": [-0.21, 1.4, -1.7, 0.9, 2.7], "optB88-vdW": [-0.34, 1.2, 0.5, 2.7, 4.2], "RPBE": [-0.44, 1.25, 0.0, 2.3, 3.9], "bonds_at_the_saddle": "C–O 2.19 Å", "log10_prefactor": 13.2}, {"step": "CCHCHO* → CCHCO* + H*", "times": "3", "rev-vdW-DF2": [-0.08, 0.65, 7.9, 8.9, 9.6], "r²SCAN+rVV10": [-0.07, 0.68, 7.5, 8.5, 9.3], "optB88-vdW": [-0.04, 0.71, 7.1, 8.3, 9.1], "RPBE": [-0.16, 0.56, 8.8, 9.6, 10.2], "bonds_at_the_saddle": "C–H 1.46 Å", "log10_prefactor": 14.5}, {"step": "CCHCO* → CHC* + CO*", "times": "3", "rev-vdW-DF2": [-0.43, 0.69, 6.9, 8.1, 8.9], "r²SCAN+rVV10": [-0.61, 0.68, 7.0, 8.2, 9.0], "optB88-vdW": [-0.43, 0.67, 7.1, 8.3, 9.1], "RPBE": [-0.52, 0.69, 6.9, 8.2, 9.0], "bonds_at_the_saddle": "C–C 2.06 Å", "log10_prefactor": 14.2}, {"step": "CHC* + O* → CHCO*", "times": "17/4", "rev-vdW-DF2": [-0.66, 1.32, -1.1, 1.3, 3.0], "r²SCAN+rVV10": [-0.48, 1.48, -2.9, -0.1, 1.8], "optB88-vdW": [-0.74, 1.29, -0.9, 1.5, 3.2], "RPBE": [-0.95, 1.3, -1.0, 1.5, 3.1], "bonds_at_the_saddle": "C–O 2.00 Å", "log10_prefactor": 12.9}, {"step": "CHCO* → CO* + CH*", "times": "17/4", "rev-vdW-DF2": [-1.31, 0.41, 9.4, 10.1, 10.6], "r²SCAN+rVV10": [-1.49, 0.37, 9.9, 10.5, 10.9], "optB88-vdW": [-1.3, 0.44, 9.2, 9.9, 10.4], "RPBE": [-1.37, 0.39, 9.6, 10.3, 10.8], "bonds_at_the_saddle": "C–C 1.66 Å", "log10_prefactor": 13.7}, {"step": "H2O* → H2O(g)", "times": "165/4", "values": "as above"}, {"step": "C* + O* → CO*", "times": "27/4", "rev-vdW-DF2": [-1.25, 1.87, -6.5, -3.0, -0.6], "r²SCAN+rVV10": [-1.18, 2.06, -8.5, -4.7, -2.0], "optB88-vdW": [-1.36, 1.87, -6.5, -3.0, -0.6], "RPBE": [-1.66, 1.83, -6.0, -2.6, -0.3], "bonds_at_the_saddle": "C–O 1.82 Å", "log10_prefactor": 13.4}, {"step": "CO* + O* → CO2*", "times": "14", "rev-vdW-DF2": [0.8, 1.28, -0.9, 1.5, 3.2], "r²SCAN+rVV10": [0.99, 1.42, -2.3, 0.4, 2.2], "optB88-vdW": [0.75, 1.3, -1.0, 1.4, 3.0], "RPBE": [0.36, 1.35, -1.5, 1.0, 2.7], "bonds_at_the_saddle": "O–C 1.76 Å", "log10_prefactor": 12.8}, {"step": "CO2* → CO2(g)", "times": "14", "rev-vdW-DF2": [0.17, 0.17, 12.3, 12.5, 12.6], "r²SCAN+rVV10": [0.26, 0.26, 11.4, 11.7, 11.9], "optB88-vdW": [0.22, 0.22, 11.8, 12.0, 12.2], "RPBE": [-0.1, 0.0, 13.0, 13.1, 13.1], "log10_prefactor": 14.0}, {"step": "H* + O* → OH*", "times": "15/2", "values": "as above"}]}]}, "competing_reactions": {"fastest_steps_of_each_reactant_and_ligand": {"Ir(MeCp)(cod)*": [{"step": "Ir(MeCp)(cod)* → Ir(cyclo[CCH2CH2CHCHCH2CH2CH])(MeCp)* + H*", "values": "as above"}, {"step": "Ir(MeCp)(cod)* → Ir(cyclo[C(CH2)CHCHCHCH])(cod)* + H*", "rev-vdW-DF2": [-2.85, 0.61, 6.8, 7.9, 8.7], "r²SCAN+rVV10": [-3.22, 0.57, 7.2, 8.2, 8.9], "optB88-vdW": [-2.68, 0.7, 5.8, 7.1, 8.0], "RPBE": [-1.47, 0.61, 6.7, 7.9, 8.6], "bonds_at_the_saddle": "C–H 1.43 Å", "log10_prefactor": 13.2}, {"step": "Ir(MeCp)(cod)* + O* → Ir(cod)* + cyclo[C(CH3)(O)CHCHCHCH]*", "note": "Its top isn't a converged saddle, but is held where a learned potential's was.", "rev-vdW-DF2": [-2.44, 0.48, 6.5, 7.4, 8.1], "r²SCAN+rVV10": [-2.66, 0.44, 7.0, 7.8, 8.4], "optB88-vdW": [-2.36, 0.45, 6.9, 7.8, 8.4], "RPBE": [-1.72, 1.32, -2.4, 0.1, 1.8], "log10_prefactor": 11.7}, {"step": "Ir(MeCp)(cod)* → Ir(MeCp)(cod)(g)", "rev-vdW-DF2": [1.29, 1.29, 4.1, 6.5, 8.2], "r²SCAN+rVV10": [1.65, 1.65, 0.3, 3.4, 5.6], "optB88-vdW": [1.37, 1.37, 3.3, 5.9, 7.6], "RPBE": [-0.44, 0.0, 13.0, 13.1, 13.1], "log10_prefactor": 17.9}], "H2O2*": [{"step": "H2O2* → 2 OH*", "values": "as above"}, {"step": "H2O2* → H2O2(g)", "rev-vdW-DF2": [0.66, 0.66, 9.1, 10.2, 10.9], "r²SCAN+rVV10": [0.84, 0.84, 7.1, 8.6, 9.5], "optB88-vdW": [0.66, 0.66, 9.0, 10.1, 10.9], "RPBE": [0.08, 0.08, 13.0, 13.1, 13.1], "log10_prefactor": 16.0}, {"step": "H2O2* → OOH* + H*", "note": "In DFT further bonds parted beyond its top.", "rev-vdW-DF2": [-0.04, 0.55, 8.3, 9.1, 9.6], "r²SCAN+rVV10": [-0.06, 0.63, 7.6, 8.4, 9.0], "optB88-vdW": [-0.07, 0.58, 8.1, 8.8, 9.4], "RPBE": [0.01, 0.63, 7.5, 8.4, 9.0], "bonds_at_the_saddle": "O–H 1.40 Å", "log10_prefactor": 13.9}], "(MeCp)*": [{"step": "(MeCp)* → cyclo[C(CH2)CHCHCHCH]* + H*", "rev-vdW-DF2": [-0.49, 0.51, 9.1, 9.9, 10.4], "r²SCAN+rVV10": [-0.62, 0.43, 9.9, 10.5, 11.0], "optB88-vdW": [-0.43, 0.61, 8.0, 9.0, 9.6], "RPBE": [-0.32, 0.66, 7.5, 8.5, 9.3], "bonds_at_the_saddle": "C–H 1.38 Å", "log10_prefactor": 14.3}, {"step": "(MeCp)* + O* → cyclo[C(CH2)CHCHCHCH]* + OH*", "rev-vdW-DF2": [-0.23, 1.1, 2.5, 4.3, 5.6], "r²SCAN+rVV10": [-0.33, 1.15, 2.0, 3.9, 5.2], "optB88-vdW": [-0.18, 1.11, 2.4, 4.3, 5.5], "RPBE": [-0.12, 1.13, 2.2, 4.0, 5.4], "bonds_at_the_saddle": "C–H 1.46 Å, H–O 1.13 Å", "log10_prefactor": 14.0}], "cod*": [{"step": "cod* → cyclo[CCH2CH2CHCHCH2CH2CH]* + H*", "rev-vdW-DF2": [-0.43, 0.13, 12.6, 12.6, 12.6], "r²SCAN+rVV10": [-0.46, 0.09, 13.0, 12.9, 12.9], "optB88-vdW": [-0.35, 0.25, 11.3, 11.5, 11.7], "RPBE": [-0.35, 0.22, 11.5, 11.8, 11.9], "bonds_at_the_saddle": "C–H 1.46 Å", "log10_prefactor": 13.7}, {"step": "cod* + O* → cyclo[CCH2CH2CHCHCH2CH2CH]* + OH*", "rev-vdW-DF2": [-0.17, 0.96, 4.2, 5.8, 6.9], "r²SCAN+rVV10": [-0.17, 1.04, 3.4, 5.1, 6.3], "optB88-vdW": [-0.1, 1.01, 3.7, 5.4, 6.5], "RPBE": [-0.15, 1.02, 3.6, 5.2, 6.4], "bonds_at_the_saddle": "C–H 1.33 Å, H–O 1.28 Å", "log10_prefactor": 14.2}, {"step": "cod* → cod(g)", "rev-vdW-DF2": [2.07, 2.07, -2.9, 0.9, 3.6], "r²SCAN+rVV10": [2.54, 2.54, -7.9, -3.2, 0.1], "optB88-vdW": [1.95, 1.95, -1.6, 2.0, 4.5], "RPBE": [-0.05, 0.0, 13.0, 13.1, 13.1], "log10_prefactor": 19.2}]}, "the_precursor_alone": {"about": "One dose and purge of the precursor on the clean face at 400 °C, in rev-vdW-DF2's simulation.", "gases_given_off_less_taken_up_per_nm2": {"H2(g)": 7.5, "Ir(MeCp)(cod)(g)": -1.3, "cyclo[C(CH2)CHCHCHCH](g)": 0.049}, "left_on_each_nm2": {"CCHCHC*": 2.9, "CCHCHCHC*": 1.3}, "one_of_its_routes": "Ir(MeCp)(cod)(g) → Ir(s) + CCHCHCHC* + 9/4 CCHCHC* + 23/4 H2(g)", "steps": [{"step": "Ir(MeCp)(cod)(g) → Ir(MeCp)(cod)*", "values": "as above"}, {"step": "Ir(MeCp)(cod)* → Ir(cyclo[CCH2CH2CHCHCH2CH2CH])(MeCp)* + H*", "values": "as above"}, {"step": "Ir(cyclo[CCH2CH2CHCHCH2CH2CH])(MeCp)* → Ir(MeCp)* + cyclo[CCH2CH2CHCHCH2CH2CH]*", "values": "as above"}, {"step": "cyclo[CCH2CH2CHCHCH2CH2CH]* → cyclo[CCH2CH2CHCCH2CH2CH]* + H*", "values": "as above"}, {"step": "cyclo[CCH2CH2CHCCH2CH2CH]* → cyclo[CCH2CH2CHCCHCH2CH]* + H*", "values": "as above"}, {"step": "cyclo[CCH2CH2CHCCHCH2CH]* → cyclo[CCCH2CH2CCHCH2CH]* + H*", "values": "as above"}, {"step": "cyclo[CCCH2CH2CCHCH2CH]* → cyclo[CCCH2CH2CCCH2CH]* + H*", "values": "as above"}, {"step": "cyclo[CCCH2CH2CCCH2CH]* → CCH2CH2CCCH2CHC*", "values": "as above"}, {"step": "CCH2CH2CCCH2CHC* → CCH2CH2CCCHCHC* + H*", "values": "as above"}, {"step": "CCH2CH2CCCHCHC* → CCH2CH2C* + CCHCHC*", "values": "as above"}, {"step": "Ir(MeCp)* → Ir(cyclo[C(CH2)CHCHCHCH])* + H*", "values": "as above"}, {"step": "Ir(cyclo[C(CH2)CHCHCHCH])* → Ir* + cyclo[C(CH2)CHCHCHCH]*", "values": "as above"}, {"step": "cyclo[C(CH2)CHCHCHCH]* → cyclo[C(CH)CHCHCHCH]* + H*", "values": "as above"}, {"step": "cyclo[C(CH)CHCHCHCH]* → cyclo[C(C)CHCHCHCH]* + H*", "values": "as above"}, {"step": "cyclo[C(C)CHCHCHCH]* → cyclo[C(C)CCHCHCH]* + H*", "values": "as above"}, {"step": "cyclo[C(C)CCHCHCH]* → CCHCHCHCC*", "values": "as above"}, {"step": "CCHCHCHCC* → CCHCHCHC* + C*", "values": "as above"}, {"step": "CCH2CH2C* → CCH2CHC* + H*", "values": "as above"}, {"step": "CCH2CHC* → CCHCHC* + H*", "values": "as above"}, {"step": "C* + H* → CH*", "times": "1/2", "values": "as above"}, {"step": "CH* + C* → CHC*", "times": "1/4", "values": "as above"}, {"step": "CHC* + CH* → CHCHC*", "times": "1/4", "rev-vdW-DF2": [0.0, 1.27, -0.5, 1.8, 3.4], "r²SCAN+rVV10": [0.08, 1.4, -1.9, 0.7, 2.5], "optB88-vdW": [-0.05, 1.25, -0.3, 2.0, 3.6], "RPBE": [-0.01, 1.27, -0.6, 1.8, 3.4], "bonds_at_the_saddle": "C–C 2.00 Å", "log10_prefactor": 13.0}, {"step": "CHCHC* + C* → CCHCHC*", "times": "1/4", "rev-vdW-DF2": [-0.53, 1.12, 1.2, 3.2, 4.7], "r²SCAN+rVV10": [-0.42, 1.27, -0.4, 1.9, 3.6], "optB88-vdW": [-0.54, 1.12, 1.2, 3.3, 4.7], "RPBE": [-0.57, 1.12, 1.2, 3.3, 4.7], "bonds_at_the_saddle": "C–C 2.13 Å", "log10_prefactor": 13.1}, {"step": "2 H* → H2*", "times": "23/4", "rev-vdW-DF2": [0.96, 1.01, 4.0, 6.0, 7.3], "r²SCAN+rVV10": [1.18, 1.19, 2.2, 4.4, 6.0], "optB88-vdW": [0.88, 0.95, 4.7, 6.5, 7.8], "RPBE": [0.77, 0.93, 4.9, 6.7, 7.9], "bonds_at_the_saddle": "H–H 0.76 Å", "log10_prefactor": 14.9}, {"step": "H2* → H2(g)", "times": "23/4", "rev-vdW-DF2": [0.05, 0.05, 11.1, 11.0, 11.0], "r²SCAN+rVV10": [0.06, 0.06, 11.0, 10.9, 10.9], "optB88-vdW": [0.06, 0.06, 11.0, 10.9, 10.9], "RPBE": [-0.02, 0.0, 11.8, 11.6, 11.5], "log10_prefactor": 11.4}, {"step": "Ir* → Ir(s)", "values": "as above"}]}, "by_thermodynamics": {"about": "Each reactant's most favourable overall reaction by itself or with the film, whatever its rate, among the calculated solids and this network's gases, by rev-vdW-DF2's free energy at 300 °C.", "Ir(MeCp)(cod)": {"reaction": "Ir(MeCp)(cod)(g) → Ir(s) + 37/4 C(s) + 19/4 CH4(g)", "electronic energy, and free energy at 200, 300 and 400 °C with each gas at 1 bar, in eV": {"rev-vdW-DF2": [-5.68, -8.34, -8.84, -9.31], "r²SCAN+rVV10": [-5.86, -8.53, -9.02, -9.5], "optB88-vdW": [-5.87, -8.53, -9.03, -9.5], "RPBE": [-5.0, -7.67, -8.16, -8.64]}, "agreement": "The functionals agree on the sign at 300 °C, where they differ by up to 0.87 eV, or 10% of its mean size."}, "H2O2": {"reaction": "1/2 Ir(s) + H2O2(g) → 1/2 IrO2(s) + H2O(g)", "electronic energy, and free energy at 200, 300 and 400 °C with each gas at 1 bar, in eV": {"rev-vdW-DF2": [-2.42, -2.28, -2.25, -2.22], "r²SCAN+rVV10": [-2.63, -2.5, -2.47, -2.43], "optB88-vdW": [-2.54, -2.4, -2.37, -2.34], "RPBE": [-2.03, -1.9, -1.87, -1.83]}, "agreement": "The functionals agree on the sign at 300 °C, where they differ by up to 0.60 eV, or 27% of its mean size."}}, "decomposition_in_the_gas": {"method": "Single points in Gaussian bases in our DFT code, on PBE0-D3(BJ) structures, for the single steps that a search with the learned potential OrbMol-v2 found likeliest. Saddles have transition-state theory's rates, and bonds that break without one a ceiling, from rejoining at every collision. The rates are for 10 Pa of the vapour in 100 Pa of N2, and are forward ones alone, so less is lost where the products rejoin. Surfaces, chains and routes of several steps aren't counted, and can be far faster. Against 5 measured rates of silanes' and aluminium alkyls' eliminations at high pressure, the rates were off by a mean factor of 18.1 in ωB97M-V, 19.8 in PBE0-D3(BJ) and 86.0 in r²SCAN-D4. As free-energy barriers, in ωB97M-V, 8 differences between them of over 0.2 eV (0.68 on average) were 29% off, and 100% had the right sign. So ωB97M-V missed our pass mark (tenfold, with differences under 50% off and 85% right in sign). No transition metal's rate was checked, nor the slowing at low pressure. These rates aren't in the simulation.", "Ir(MeCp)(cod)": {"fastest_at_400_°C": "Ir(MeCp)(cod) → Ir(cyclo[CH2CH2CHCHCH2CHCHCH])(MeCp) + H", "doubts": ["A cyclic diene can pass its hydrogens to the metal and on to another ligand, or lose them as H2, in several steps, which the total lacks."], "log10 of a ceiling on the calculated channels' forward rate per second at 200, 300 and 400 °C": {"ωB97M-V": [-23.8, -17.2, -12.4], "PBE0-D3(BJ)": [-21.4, -15.3, -10.9], "r²SCAN-D4": [-20.0, -14.2, -10.0], "ωB97M(2)": [-23.6, -16.8, -12.2]}}, "H2O2": {"fastest_at_400_°C": "H2O2 → 2 OH", "doubts": ["The total lacks H2O2 → H2 + O2, which has no rate but may be faster."], "log10 of a ceiling on the calculated channels' forward rate per second at 200, 300 and 400 °C": {"ωB97M-V": [-11.9, -8.1, -5.5], "PBE0-D3(BJ)": [-11.1, -7.5, -4.9], "r²SCAN-D4": [-10.5, -7.0, -4.5], "ωB97M(2)": [-12.1, -8.3, -5.6], "CCSD(T)": [-11.5, -7.8, -5.2]}}}}, "simulated_growth": {"about": "Simulated every 25 °C. Growth is the metal's atoms a nm² in the last cycle, and counts from 0.15. It's unlimited, as in chemical vapour deposition, if it's over 30 or if a dose of the precursor by itself still deposits over a quarter as much after 200 to 1,900 s of it, on the shared steps, which lack any traps or routes that this cycle's add. That deposit may then still be changing, by tenfold or more. What one reactant deposits otherwise is named at about that share, and etching is a net loss of the metal. Such rates assume an endless supply of gas. Self-limited growth needn't be saturated, since the cycle may clear the residues that stop a reactant by itself. A window is where growth is self-limited, the metal's share of the deposit is within 9 at.% of the film's, the precursor doesn't go on depositing with its residues, and no foreign solid is named. One is named only if it's favoured at the end of every dose (in unlimited growth, of the precursor's), among the elements and the incomplete set of compounds, nearly all binary, that were calculated. The face also has to hold over one atom a nm² of each of its foreign elements, even if only in whole ligands, so a solid may be favoured within a window too. Of several, the one that gains most for each of its atoms is named, though another may be more stable. Wherever growth passed those tests as self-limited, up to five cycles were also run with the precursor's dose 100 times as long, and likewise with that of any co-reactant with Al or Zn. The precursor's part of a deposit is its metal, and that co-reactant's is all the rest. Unless that part was then under 4.5 atoms a nm², or under 7.5 times the usual growth, whole runs followed with the dose 10 and 100 times as long, and one that swings gives its mean. A rise from one length to the next is steep if each usual dose's length adds over 0.15 atoms a nm², and over a quarter of the usual growth. Growth doesn't count as self-limited where that part passes 45 atoms a nm² (80 for the precursor on a metal, with a co-reactant of Si or B, or with one of Al or Zn where the precursor alone deposits under 0.15) with or after a steep rise, even if it then levels off. Where the hundredfold dose gave under 45, but over 13.5 and over 22.5 times the usual growth, a dose 1,000 times as long was run too, which counts only if its own rise is steep. All those runs start from the clean face, which a longer dose can poison sooner, so a rise can be missed. The amounts are given up to 400 °C, and not for the further runs. All four functionals put every checked deposition from a halide, a carbonyl or RuO4 too far uphill, by about half of its enthalpy's mean size, so a lack of growth, or etching, may be false even where they agree.", "doubt": "The precursor's carbon has no sink in the model's main runs, so any that stays shuts the face, and limits the growth by assumption. A lack of deposition by the precursor alone, or a window's upper end, is therefore no sign that it's stable. In the other limit, if its carbon can also become graphite with no barrier, which may be too easy, the precursor alone first goes on depositing at 400 °C in rev-vdW-DF2. Only bare C atoms and chains become graphite, so any other fragments can jam the face, and delay that by over 100 K. IrO2 or IrO3 leaves as fast as its vapour pressure in the model allows at 325 to 600 and 650 °C in rev-vdW-DF2; 500 to 650 °C in r²SCAN+rVV10; 325 to 650 °C in optB88-vdW. That rate is an upper bound, and the pressure can be several powers of ten off, so any etching, onset or end of growth there is unsure. Up to 400 °C the film is etched as IrO3 in only some functionals (375 to 400 °C in rev-vdW-DF2; 400 °C in optB88-vdW; 100 to 400 °C in RPBE), so that may be their error. At 100 °C that gas's vapour pressure is about 1e-16 Pa in rev-vdW-DF2, 1e-25 Pa in r²SCAN+rVV10, 1e-17 Pa in optB88-vdW and 1e3 Pa in RPBE. Whether rev-vdW-DF2 has a window rests on which adsorbates are assumed to crowd each other.", "rev-vdW-DF2": {"outcomes": {"50 to 100 °C": "no growth of Ir, with solid C favoured", "125 to 150 °C": "no growth of Ir, with solid IrO2 favoured", "175 to 250 °C": "no growth of Ir, with solid C favoured", "275 °C": "no growth of Ir, with solid IrO2 favoured", "300 to 350 °C": "self-limited growth", "375 to 650 °C": "etching"}, "°C": [100, 150, 200, 250, 300, 350, 400], "Ir in a cycle": [0, 0, 0, 0, 0.48, 0.78, -5.5], "Ir from the precursor alone, with no sink for its carbon": [0, 0, 0, 0.013, 0, 0, 0], "Ir from the precursor alone, if its residues can form solids, and its carbon graphite, with no barrier": [0, 0, 0, 0.013, 0, 0, 0.7], "C left in broken ligands by its first dose": [12, 12, 12, 12, 15, 18, 18], "at_275_°C_where_the_cycles_give_no_growth": {"left_on_each_nm2": {"O*": 9.7, "CCHCHC*": 3.2, "Ir(cyclo[CCH2CH2CHCHCH2CH2CH])(MeCp)*": 0.3}, "most_limiting_step": "CCHCHC* → CHCHC* + C*, in the dose and purge of H2O2. Its barrier on the bare face is 1.65 eV. Made ten times faster both ways, it raises the growth a few cycles later from 0.083 to 0.27, the most of 51 tried that pile up no residue. Over the last 20 of 200 more cycles the mean growth is 0.27 with that haste, and 0.083 without."}}, "r²SCAN+rVV10": {"outcomes": {"50 to 125 °C": "no growth of Ir, with solid C favoured", "150 to 275 °C": "no growth of Ir, with solid IrO2 favoured", "300 °C": "self-limited growth, with solid IrO2 favoured", "325 to 550 °C": "self-limited growth", "575 to 650 °C": "etching"}, "°C": [100, 150, 200, 250, 300, 350, 400], "Ir in a cycle": [0, 0, 0, 0.0084, 0.15, 1.4, 1.3], "Ir from the precursor alone, with no sink for its carbon": [0, 0, 0, 0, 0, 0, 0], "Ir from the precursor alone, if its residues can form solids, and its carbon graphite, with no barrier": [0, 0, 0, 0.005, 0, 0, 0.67], "C left in broken ligands by its first dose": [12, 12, 12, 12, 13, 18, 18], "at_275_°C_where_the_cycles_give_no_growth": {"left_on_each_nm2": {"O*": 13, "CCHCHC*": 4.3}}}, "optB88-vdW": {"outcomes": {"50 to 75 °C": "no growth of Ir, with solid C favoured", "100 to 275 °C": "no growth of Ir, with solid IrO2 favoured", "300 to 375 °C": "self-limited growth", "400 to 650 °C": "etching"}, "°C": [100, 150, 200, 250, 300, 350, 400], "Ir in a cycle": [0, 0, 0, 0, 0.64, 1.4, -0.66], "Ir from the precursor alone, with no sink for its carbon": [0, 0, 0, 0.015, 0, 0, 0], "Ir from the precursor alone, if its residues can form solids, and its carbon graphite, with no barrier": [0, 0, 0, 0.017, 0, 0, 0], "C left in broken ligands by its first dose": [12, 12, 12, 13, 19, 20, 20], "at_275_°C_where_the_cycles_give_no_growth": {"left_on_each_nm2": {"O*": 9.3, "CCHCHC*": 3.6, "CCH2CH2CCCHCHC*": 0.096, "IrO3*": 0.068}, "most_limiting_step": "CCHCHC* → CHCHC* + C*, in the dose and purge of H2O2. Its barrier on the bare face is 1.65 eV. Made ten times faster both ways, it raises the growth a few cycles later from 0.12 to 0.53, the most of 63 tried that pile up no residue. Over the last 20 of 200 more cycles the mean growth is 0.53 with that haste, and 0.12 without."}}, "RPBE": {"outcomes": {"50 to 75 °C": "no growth of Ir", "100 to 650 °C": "etching"}, "°C": [100, 150, 200, 250, 300, 350, 400], "Ir in a cycle": [-0.36, -2.2, -8.8, -26, -62, -120, -220], "Ir from the precursor alone, with no sink for its carbon": [0, 0, 0, 0, 0, 0, 0], "Ir from the precursor alone, if its residues can form solids, and its carbon graphite, with no barrier": [0, 0, 0, 0, 0, 0, 0], "C left in broken ligands by its first dose": [0, 0, 0, 0, 0, 0, 0], "at_75_°C_where_the_cycles_give_no_growth": {"left_on_each_nm2": {"O*": 7.4, "IrO2*": 0.25}}}, "rev-vdW-DF2, if every adsorbate crowds every other": {"50 to 275 °C": "no growth of Ir, with solid IrO2 favoured", "300 °C": "no growth of Ir, with solid C favoured", "325 to 500 °C": "etching, with solid C favoured", "525 to 650 °C": "etching"}}, "one_simulated_cycle": {"about": "Cycle 8 of rev-vdW-DF2's simulation at 325 °C, on each nm². Only the largest amounts are given.", "doses": [{"dose": "Ir(MeCp)(cod)", "gases_given_off_less_taken_up": {"H2O(g)": 5.7, "Ir(MeCp)(cod)(g)": -1.4, "H2(g)": 1.2, "CO2(g)": 0.34, "CO(g)": 0.024, "cyclo[C(CH2)CHCHCHCH](g)": 0.011}, "left_after_its_purge": {"CCHCHC*": 1.9, "O*": 1.7, "CCHCHCHC*": 1.2, "CHCCHC*": 0.21, "Ir(cyclo[CCH2CH2CHCHCH2CH2CH])(MeCp)*": 0.19, "CCH2CH2CCCHCHC*": 0.15}}, {"dose": "H2O2", "gases_given_off_less_taken_up": {"H2O(g)": 77, "H2O2(g)": -71, "CO2(g)": 19, "O2(g)": 10, "IrO3(g)": 0.12, "H2(g)": 0.013}, "left_after_its_purge": {"O*": 8.2}}]}, "simulated_window_up_to_400_°C": {"rev-vdW-DF2": "300 to 350 °C", "r²SCAN+rVV10": "325 to 400 °C", "optB88-vdW": "300 to 375 °C", "RPBE": "none", "agreement": "The functionals disagree on whether there is one.", "rev-vdW-DF2, if every adsorbate crowds every other": "none", "rev-vdW-DF2, if the steps whose tops weren't found have no barrier": "300 to 350 °C", "what the precursor's own deposition leaves of each window if its carbon can also become graphite with no barrier": {"rev-vdW-DF2": "300 to 350 °C", "r²SCAN+rVV10": "325 to 375 °C", "optB88-vdW": "300 to 375 °C"}, "caveat": "Within rev-vdW-DF2's window, a long dose of the precursor by itself favours solid C. It might go on decomposing on that solid, which the model can't show, so a real window may end far lower.", "solids_within_a_cycle": "At 325 °C rev-vdW-DF2 favours solid C after Ir(MeCp)(cod), by 0.92 eV an atom; and IrO2 after H2O2, by 0.41 eV an atom. The model keeps such atoms on top, for another dose to remove, so a real film may be less pure, or that solid.", "self-limited growth, without the window's other conditions": {"rev-vdW-DF2": "300 to 350 °C", "r²SCAN+rVV10": "300 to 400 °C", "optB88-vdW": "300 to 375 °C", "RPBE": "none"}}}